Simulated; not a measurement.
{"formula": "Ba2ZnGe2O7", "space_group": "P-42_1m", "property": "lattice thermal conductivity", "of": {"temperature_K": 300}, "method": {"name": "the phonons' Boltzmann equation with three-phonon, four-phonon and isotope scattering, and wave-like tunnelling between branches, on forces from r²SCAN", "program": "The DFT code, phono3py 4.13 and FourPhonon 1.3, with our own scripts for the force constants", "known_error": "In our test of r²SCAN near 300 K on 44 crystals that are bonded in three dimensions, it lay typically 13% above single crystals' measured values and 50% above polycrystals', and one in ten was off by a factor of 2."}, "notes": ["The crystal is taken as perfectly ordered, and any mixing of its elements on one kind of site, as in a solid solution, would usually lower the conductivity, and greatly if their masses differ widely.", "The conductivity is a mean over directions, for the perfect lattice as it is at 0 K, whether or not that survives to this temperature.", "The force constants were fitted to the forces in 58 randomly displaced supercells, with Born charges found by perturbation theory with r²SCAN.", "The strongest bonds set the cubic forces' share, which says little of a loosely held atom.", "The carriers' medians are weighted by the heat that each mode carries, and that of the free path needn't be the product of the other two. These medians follow whichever modes still carry the heat, so more scattering can raise them.", "Branches are counted from the lowest at each wavevector.", "The phonons' mesh has 225 wavevectors, and a listed mode's share of the heat is that of all its equivalent wavevectors together. The modes nearest Γ also stand for the longer waves that the mesh misses, so their shares, and those of the lowest frequencies, depend on the mesh.", "Tunnelling between branches is in the conductivity, and is left out of the shares of the heat and of the medians.", "The grains' walls are taken to scatter every phonon. The values by axis within one grain have the bulk crystal's tunnelling.", "An element's sites are numbered in the order in which the structure lists them.", "Wavevectors q are in the reciprocal axes of the conventional cell.", "The remaining notes are on the crystal's structure and ground state.", "The gap in r²SCAN is typically 20 to 30% too narrow, by our tests."], "structure": {"cell": {"a": 8.364, "c": 5.574}, "sites": [["Ba", "4e", 0.1652, 0.6652, 0.4924], ["Zn", "2a", 0, 0, 0], ["Ge", "4e", 0.3587, 0.8587, 0.0387], ["O", "2c", 0, 0.5, 0.8421], ["O", "4e", 0.3614, 0.8614, 0.7295], ["O", "8f", 0.0798, 0.183, 0.8134]], "relaxed_in": "r²SCAN", "starting_structure": "a calculated one from the Materials Project"}, "values": {"conductivity_W_per_m_K": 2.3, "conductivity_by_axis_W_per_m_K": {"a": 2.5, "b": 2.5, "c": 1.9}, "isotopically_pure_conductivity_W_per_m_K": 2.3, "conductivity_in_100_nm_grains_W_per_m_K": 1.6, "conductivity_by_axis_within_one_100_nm_grain_W_per_m_K": {"a": 1.6, "b": 1.6, "c": 1.4}, "frequency_below_which_heat_is_carried_in_100_nm_grains_cm-1": {"50%": 47, "90%": 316}, "percent_of_heat_by_the_lowest_three_branches_in_100_nm_grains": 62, "lattice_thermal_diffusivity_mm2_per_s": 1.1, "isochoric_heat_capacity_MJ_per_m3_K": 2.0, "heat_carriers": {"median_free_path_nm": 43, "median_speed_km_per_s": 2.3, "median_lifetime_ps": 17, "percent_of_heat_capacity_that_carries_half_the_heat": 0.42}, "frequency_below_which_heat_is_carried_cm-1": {"50%": 38, "90%": 190}, "percent_of_heat_by_frequency_cm-1": {"0 to 50": 68, "50 to 100": 15, "100 to 150": 5, "150 to 200": 3, "200 to 250": 1, "250 to 300": 1, "300 to 350": 2, "over 350": 5}, "percent_of_heat_by_branch": {"1": 25, "2": 34, "3": 16, "4": 3, "5": 1, "6": 1, "7 to 72": 20}, "modes_that_carry_the_most_heat": [{"branch": 2, "at": "q = (1/5, 0, 0)", "equivalent_wavevectors": 4, "frequency_cm-1": 23, "speed_km_per_s": 2.7, "lifetime_ps": 98, "percent_of_heat": 13.8}, {"branch": 1, "at": "q = (1/5, 0, 1/9)", "equivalent_wavevectors": 8, "frequency_cm-1": 26, "speed_km_per_s": 2.4, "lifetime_ps": 49, "percent_of_heat": 8.2}, {"branch": 3, "at": "q = (1/5, 0, 0)", "equivalent_wavevectors": 4, "frequency_cm-1": 39, "speed_km_per_s": 4.3, "lifetime_ps": 18, "percent_of_heat": 6.2}, {"branch": 2, "at": "q = (1/5, 0, 1/9)", "equivalent_wavevectors": 8, "frequency_cm-1": 29, "speed_km_per_s": 2.6, "lifetime_ps": 27, "percent_of_heat": 5.6}, {"branch": 3, "at": "q = (0, 0, 1/9)", "equivalent_wavevectors": 2, "frequency_cm-1": 33, "speed_km_per_s": 4.9, "lifetime_ps": 27, "percent_of_heat": 4.7}, {"branch": 1, "at": "q = (1/5, 1/5, 0)", "equivalent_wavevectors": 4, "frequency_cm-1": 28, "speed_km_per_s": 2.3, "lifetime_ps": 42, "percent_of_heat": 3.6}, {"branch": 2, "at": "q = (1/5, 1/5, 1/9)", "equivalent_wavevectors": 8, "frequency_cm-1": 34, "speed_km_per_s": 2.3, "lifetime_ps": 21, "percent_of_heat": 3.0}, {"branch": 3, "at": "q = (1/5, 1/5, 0)", "equivalent_wavevectors": 4, "frequency_cm-1": 55, "speed_km_per_s": 3.7, "lifetime_ps": 11, "percent_of_heat": 2.4}], "heat_capacity_weighted_anharmonic_linewidth_percent_of_frequency": 3.1, "cubic_forces_at_classical_thermal_displacements_percent_of_harmonic": 17, "four_phonon_percent_of_heat_carrying_phonons_scattering": 11, "tunnelling_percent_of_conductivity": 14}, "ground_state": {"method": "r²SCAN", "program": "dft", "energy_above_hull_meV_per_atom": 0, "magnetic_order": "none"}, "notes_on_the_results": {"notes": ["The conductivity would be 12% higher without four-phonon scattering, and unchanged in the relaxation-time approximation.", "Our own correction for the longest sound waves, which phono3py's mesh samples poorly, gives 19% of the conductivity.", "Tunnelling isn't calculated again for the mean values without four-phonon scattering, with one isotope of each element and in grains, but is held at 0.32 W/(m K).", "By the fitted force constants, the lowest optical mode at Γ is 55 cm⁻¹, moving the atoms mostly perpendicular to c, with 94% of its kinetic energy on Ba; and the lowest mode of the waves that double the cell, at X, is 48 cm⁻¹, moving the atoms mostly along c, with 52% of its kinetic energy on Ba, 19% on O (11% on O3) and 19% on Ge.", "A separate calculation of its harmonic spectrum, by frozen waves, found no imaginary mode at its own wavevectors."]}, "run_times": {"this_property": ["Drawing of randomly displaced supercells: 3 s on 4 vCPUs (AMD EPYC).", "r²SCAN single point, 62 runs: from 8 s (72 atoms, 3 k-points) to 53 s (120 atoms, 2×2×2 k-mesh) on 16 vCPUs, summing to 19 min.", "r²SCAN DFPT permittivity and Born charges with their ground state (24 atoms, 24 k-points, further k-points of its own for the field's response): 23 s on 16 vCPUs (AMD EPYC).", "phono3py and FourPhonon, phonon Boltzmann transport with three-phonon scattering and randomly sampled four-phonon processes, after a fit of force constants to given forces (24 atoms, 225 three-phonon q-points): 3.9 min on 16 vCPUs (AMD EPYC).", "Together these used 6.1 vCPU-hours."]}}